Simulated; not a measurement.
{"formula": "Sc2Pd4Sn3", "space_group": "P-3m1", "property": "optical response and colour of a metal", "method": {"name": "r²SCAN", "program": "dft", "known_error": "In our tests on 21 metals, its reflectance near 633 nm missed the measured one by 4 percentage points in the median, but by 19 to 28 in copper, TiN and AuAl₂, and in an earlier test by 38 in VN."}, "notes": ["The spectrum is that of independent particles, without local fields or spin–orbit coupling. The free electrons' damping isn't calculated, but taken as 0.1 eV. The transitions between bands are smeared by 0.1 eV, and their lifetimes, which would smooth peaks and dips, are left out.", "A reflectance is a flat surface's at normal incidence, and the colour is that of its mirror reflection in daylight. They and ε are means over polarisations. The film is free-standing and has that mean ε, and the sunlight is AM1.5G. The sphere is far smaller than the wavelength, and a value for a range is a mean over photon energy. The dip is the lowest clear local minimum from 390 to 750 nm, and its place is only rough.", "The lowest plasmon is taken as the first energy at which ε₁ rises through zero with an ε₂ under 2, or under 5 if that zero is sharp. The strongest peak of energy loss can lie far higher. Over 8 eV ε₁ often grazes zero, so the plasmon can be many eV wide, and another zero could have counted. Its energy hasn't been tested against measurement."], "values": {"unscreened_plasma_energy_of_free_electrons_eV": 3.65, "least_unscreened_plasma_energy_over_polarisations_eV": 3.24, "polarisation_of_plasmon_and_onset": "across c", "lowest_plasmon_eV": 13.14, "interband_onset_eV": null, "reflectance_percent": {"450 nm": 41, "550 nm": 46, "633 nm": 53, "650 nm": 54}, "permittivity_at_633_nm": {"ε1": -2.6, "ε2": 14}, "dip_in_reflectance": {"wavelength_nm": 490, "reflectance_percent": 40}, "interband_ε2": {"0.5 eV": 55, "0.75 eV": 58, "1 eV": 49, "1.25 eV": 40, "1.5 eV": 22, "2 eV": 14, "3 eV": 14, "5 eV": 9.5}, "plasmonic_quality_−ε1/ε2_at_633_nm": 0.18, "colour_CIELAB": {"L*": 74, "a*": 5, "b*": 7, "C*": 9}, "sunlight_absorbed_by_an_opaque_piece_percent": 42, "daylight_through_a_10_nm_film_percent": 35, "width_of_hyperbolic_range_eV": 0.0, "absorption_of_a_small_sphere_in_water_um2_per_um3": {"400 to 700 nm": 17, "700 to 1350 nm": 5.0}, "mean_interband_ε2_from_800_to_2500_nm": 45}, "structure": {"cell": {"a": 4.74, "c": 8.525}, "sites": [["Sc", "2d", "1/3", "2/3", 0.2173], ["Pd", "2c", 0, 0, 0.3277], ["Pd", "2d", "1/3", "2/3", 0.8952], ["Sn", "1a", 0, 0, 0], ["Sn", "2d", "1/3", "2/3", 0.5795]], "relaxed_in": "r²SCAN", "starting_structure": "a calculated one from the Alexandria database"}, "ground_state": {"method": "r²SCAN", "program": "dft", "energy_above_hull_meV_per_atom": 113, "magnetic_order": "none"}, "notes_on_the_results": {"notes": ["The free electrons' plasma energy is 3.65 eV (3.8 across c and 3.2 along c). The plasmon is given for light polarised across c, where the crystal conducts best. That polarisation's ε₁ first rises through zero at 0.60 eV, but with an ε₂ of 70 that is too damped to count as a plasmon. The lowest zero that is sharp, or has little loss, is the plasmon at 13.14 eV.", "Up to 8 eV, the mean ε₂ of the transitions between bands has a local peak of 15 at 3.3 eV. For light polarised across c, the ε₂ of the transitions between bands is already over 1 at 0.3 eV, the lowest energy that is looked at, so no onset is given. A clear window, in which it stays under 1 just above the plasmon, is looked for only where the plasmon lies under 5 eV.", "At 633 nm, by axis, ε is −4.7 + 14i across c and 1.6 + 15i along c. Depending on the polarisation, it reflects 56% across c and 48% along c, a contrast of 8 points.", "Between 0.5 and 5 eV, a small sphere of it in water absorbs with its most prominent peak at 2.34 eV, where its cross-section for each volume is 20 μm² per μm³ and ε is −0.59 + 10i for the polarisation that absorbs most. By 5 eV that cross-section has risen further, to 56. The sphere's plasmon needs ε₁ near −3.5 and a small ε₂.", "From 1.87 eV to 2.38 eV, ε₁ is negative for one polarisation and positive for another, and that is the widest of several such stretches. But to count as hyperbolic it has to be larger in size than ε₂ in both, and no such range is 0.05 eV wide. Within that stretch it comes nearest at 2.28 eV, where ε is −1.3 + 11i across c and 1.7 + 13i along c."]}, "run_times": {"this_property": ["r²SCAN single point with independent-particle optics (9 atoms, 405 k-points, 148 bands, k·p interpolation between the k-points): 2.3 min on 4 vCPUs (Intel Xeon)."]}}